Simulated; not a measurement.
{"formula": "Dy3CoGaSe7", "space_group": "P6_3", "property": "surface energy and band edges", "of": {"face": "(1 0 -1 1)", "terminations": ["2 Se, with Dy at 0.41 Å beneath it as cut", "Se, with Se at 0.72 Å and Dy at 0.88 Å beneath it as cut"]}, "method": {"name": "r²SCAN on a slab", "program": "our DFT code"}, "notes": ["The cut parts a slightly buckled plane of atoms, and a face that ends in the whole plane can have very different values.", "The cut breaks 10.2 Dy–Se (2.87 to 3.15 Å), 2.8 Co–Se (2.57 to 2.70 Å) and 0.9 Ga–Se (2.38 Å) bonds per nm², for the two new faces together.", "The slab's two sides differ, so its energy and stress are their means, and any pair of numbers is in the order of the terminations.", "The slab is bare and stoichiometric. A learned potential (PET-OMat) chose its cut and starting positions, from which r²SCAN relaxed it, with its middle held.", "The remaining notes are on the crystal's structure and ground state.", "Dy is calculated as trivalent, with its 4f electrons held in the core, so their moment and levels are left out. Its PAW file is pslibrary's, regenerated with an added f projector that was set by agreement with VASP.", "r²SCAN can choose the wrong magnetic order, or give one to a crystal that really has none."], "caution": "Some of these results are doubtful; see the notes after them.", "values": {"mean_surface_energy_J_per_m2": null, "ionisation_energy_eV": null, "electron_affinity_eV": null}, "structure": {"cell": {"a": 10.004, "c": 6.445}, "sites": [["Dy", "6c", 0.1577, 0.3764, 0], ["Co", "2a", 0, 0, 0.331], ["Ga", "2b", "1/3", "2/3", 0.4226], ["Se", "2b", "1/3", "2/3", 0.7919], ["Se", "6c", 0.085, 0.5651, 0.2653], ["Se", "6c", 0.1053, 0.2383, 0.5927]], "relaxed_in": "r²SCAN", "starting_structure": "a calculated one from the Materials Project", "slab": {"atoms": 144, "thickness_A": 15.5, "surface_cell": {"a": 11.9, "b": 18.49, "gamma": 79.2}}}, "ground_state": {"method": "r²SCAN", "program": "our DFT code", "energy_above_hull_meV_per_atom": 42, "magnetic_order_without_4f_moments": "antiferromagnetic"}, "notes_on_the_results": {"notes": ["The slab, or the cell that it's set against, may not have kept the crystal's state of spins and orbitals, since the slab has under a quarter of that cell's gap. So its figures are unreliable, and none is given as a value.", "The remaining notes are on the crystal's structure and ground state.", "In its magnetic order, a distortion shifts atoms by up to 0.06 Å, which is averaged out in the structure that is given.", "Without a U, the gap in r²SCAN of a compound with moments on an open d shell can be several times too narrow."], "on_the_method": {"known_error": "None applies, since it gives no value."}}, "run_times": {"this_property": ["The learned potential PET-OMat, first guess at the structure, which DFT may not use (48 atoms): 8 s on 4 vCPUs (AMD EPYC).", "The learned potential PET-OMat, screening and relaxations of candidate slabs, 3 runs (at most 96 atoms): from 2.0 min (1 face) to 5.1 min (8 faces) on 16 vCPUs, summing to 9.5 min.", "Our DFT code, r²SCAN relaxation in a fixed cell, 6 runs (spin-polarised, cell with vacuum): from 6.7 min (48 atoms, 12 k-points, 7 steps) to 28 min (96 atoms, 6 k-points, 8 steps) on 16 vCPUs (Intel Xeon), summing to 91 min.", "Our DFT code, r²SCAN relaxation in a fixed cell, 2 runs (144 atoms, spin-polarised, cell with vacuum): 28 min (4 k-points, 7 steps) and 51 min (8 k-points, 6 steps) on 32 vCPUs (Intel Xeon).", "Our DFT code, r²SCAN single point, 16 runs (spin-polarised): from 92 s (48 atoms, 6 k-points, cell with vacuum) to 33 min (144 atoms, 6 k-points, cell with vacuum) on 16 vCPUs, summing to 2.7 h.", "Our DFT code, r²SCAN single point, 5 runs (144 atoms, spin-polarised, cell with vacuum): from 20 min (15 k-points) to 54 min (24 k-points) on 32 vCPUs (Intel Xeon), summing to 2.9 h.", "Our DFT code, r²SCAN single point with band energies, 4 runs (spin-polarised): from 31 s (48 atoms, 6 k-points, bands at 1 k-point) to 23 min (96 atoms, 15 k-points, bands at 17 k-points, cell with vacuum) on 16 vCPUs (Intel Xeon), summing to 41 min.", "Our DFT code, r²SCAN single point with band energies (144 atoms, 15 k-points, bands at 10 k-points, spin-polarised, cell with vacuum): 41 min on 32 vCPUs (AMD EPYC).", "Our DFT code, HSE06 single point with band energies, 2 runs (48 atoms, 4 k-points, bands at 3 k-points, spin-polarised): 83 min to 4.2 h each on 32 vCPUs (AMD EPYC).", "Our DFT code, PBEsol+U single point, 2 runs (48 atoms, 4 k-points, spin-polarised): 26 to 62 s each on 16 vCPUs (AMD EPYC).", "Our DFT code, PBEsol+U search for the lowest filling of the orbitals (48 atoms, 4 k-points, spin-polarised, light settings): 8.4 min on 16 vCPUs (AMD EPYC).", "Our DFT code, HSE06 single point, 2 runs (48 atoms, 6 k-points, spin-polarised, cell with vacuum): 5.0 to 6.7 h each on 32 vCPUs (Intel Xeon).", "Our DFT code, HSE06 single point, with its SCF unconverged (48 atoms, 6 k-points, spin-polarised, cell with vacuum): 17 min on 32 vCPUs (Intel Xeon).", "Together these used 804 vCPU-hours.", "These runs were for 6 cuts of its faces together."]}}